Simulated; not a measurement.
{"formula": "CsNiGaF6", "space_group": "Imma", "property": "magnetic ground state among collinear orders", "method": {"name": "r²SCAN+U (U = 2.4 eV on Ni)", "program": "dft", "known_error": "On oxides and halides with a U in our tests, it told rightly whether a magnet has a net moment or is an antiferromagnet in 158 of 184, missed measured ordered moments by 0.3 μB on average, and gave an order to 10 of 11 that really have none. Its competing phases and elements may have used any of our builds. Put on one zero, their energies agreed within 0.13 meV per atom in nine of ten, but about one magnetic run in fifty ended in another state."}, "notes": ["The moments are spins alone, and a site's is that within a sphere whose radius is about 0.4 of its atom's shortest bond.", "In our tests on five chlorides and bromides, the gap in r²SCAN with a U was up to 1.5 eV too narrow. We have tested no fluoride, whose gap may be several eV too narrow."], "caution": "Some of these results are doubtful; see the notes after them.", "values": {"magnetic_order": "antiferromagnetic", "kind_of_order_is_decided_in_this_method": true, "net_moment_μB_per_formula_unit": 0.0, "site_moments_μB": {"Ni": [1.75, -1.75]}, "list_of_orders": [{"order": "the ground state's order (spins opposed in all of the Ni–Ni pairs at 3.62 Å, all at 6.29 Å and none at 7.28 Å)", "energy_meV_per_magnetic_atom": -8.4}, {"order": "spins opposed in all of the Ni–Ni pairs at 3.62 Å, half at 6.29 Å and all at 7.28 Å", "energy_meV_per_magnetic_atom": -8.1}, {"order": "spins opposed in all of the Ni–Ni pairs at 3.62 Å, none at 6.29 Å and none at 7.28 Å", "energy_meV_per_magnetic_atom": -7.9}, {"order": "spins opposed in half of the Ni–Ni pairs at 3.62 Å, half at 6.29 Å and all at 7.28 Å", "energy_meV_per_magnetic_atom": -4.2}, {"order": "parallel spins", "energy_meV_per_magnetic_atom": 0}]}, "structure": {"cell": {"a": 7.243, "b": 7.285, "c": 10.254}, "sites": [["Cs", "4e", 0, 0.25, 0.6211], ["Ni", "4c", 0.25, 0.25, 0.25], ["Ga", "4a", 0, 0, 0], ["F", "4e", 0, 0.25, 0.3261], ["F", "4e", 0, 0.25, 0.9396], ["F", "16j", 0.1854, 0.0485, 0.1225]], "relaxed_in": "r²SCAN+U (U = 2.4 eV on Ni)", "starting_structure": "a calculated one from the Materials Project"}, "ground_state": {"method": "r²SCAN+U", "program": "dft", "energy_above_hull_meV_per_atom": 0}, "notes_on_the_results": {"notes": ["By their coarse meshes of k-points, the list's energies can be several meV off.", "Spins are opposed in all of the Ni–Ni pairs at 3.62 Å. The spins form alternating (101) layers, 3.0 Å apart.", "This is the lowest state found from nine collinear starts. The list's distances and energies, per Ni, are from rougher runs with fewer k-points, on the structure relaxed from parallel spins. With the full k-points, and relaxed only where that promised a gain, this state lies 8.4 meV per Ni below parallel spins. Relaxing this order promised next to no gain, so its structure is the one to which the parallel start relaxed. The list leaves out further states, from −4.2 up."]}}